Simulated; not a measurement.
{"formula": "NdFeSi2", "space_group": "Cmcm", "property": "a calculation that gave no result", "of": {"calculation": "a metal's optical spectrum", "settings": {"wavelength": 633, "thickness": 10, "windows": true}}, "method": {"name": "a metal's optical spectrum, for the crystal as relaxed in r²SCAN", "program": "our DFT code"}, "notes": ["The remaining notes are on the crystal's structure and ground state.", "A real form can lie above another if it is made at high pressure or temperature. DFT can also misrank two forms, as r²SCAN puts rutile above anatase, and hcp Co above bcc.", "Nd is calculated as trivalent, with its 4f electrons held in the core, so their moment and levels are left out. Its PAW file is pslibrary's, regenerated with an added f projector that was set by agreement with VASP.", "r²SCAN puts the magnetic metals Cr, Fe and Co too low in energy beside many of their compounds, so one that has been made can seem unstable, most of all where that element is among its competing phases.", "r²SCAN can give a metal moments that are too large, or that the real one lacks, and can choose the wrong order."], "caution": "The crystal's structure or ground state is in some doubt; see the notes after the results.", "structure": {"cell": {"a": 4.12, "b": 17.057, "c": 4.04}, "sites": [["Nd", "4c", 0, 0.1042, 0.25], ["Fe", "4c", 0, 0.7495, 0.25], ["Si", "4c", 0, 0.318, 0.25], ["Si", "4c", 0, 0.4633, 0.25]], "relaxed_in": "r²SCAN", "starting_structure": "a measured one from the Crystallography Open Database"}, "ground_state": {"method": "r²SCAN", "program": "our DFT code", "energy_above_hull_meV_per_atom": 6, "magnetic_order_without_4f_moments": "antiferromagnetic"}, "notes_on_the_results": {"notes": ["It was stopped before it finished.", "The remaining notes are on the crystal's structure and ground state.", "The crystal lies 6 meV per atom above another structure of this formula, one built by analogy with a form of SmFeSi₂, in space group P2_1/m.", "In its magnetic order, a distortion strains the crystal by up to 0.9%, which is averaged out in the structure that is given."]}, "run_times": {"this_calculation": ["Our DFT code, r²SCAN single point with independent-particle optics, unfinished (16 atoms, 350 k-points, 124 empty bands, spin-polarised): 5.0 h on 16 vCPUs (AMD EPYC)."]}}